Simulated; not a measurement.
{"formula": "NbVIr2", "space_group": "P4/mmm", "property": "magnetic moments under pressure", "method": {"name": "r²SCAN, from cells of slightly less and more volume with the shape and atoms relaxed, at 0 K", "program": "dft", "known_error": "In our tests of r²SCAN on three strongly magnetic metals, the net moment's fall with pressure was within 12% of the measured one in two of them, but three times too small in YFe₂, and in 29 crystals whose d ln m/d ln V was 1 or more, another meta-GGA found no magnetic order in half, and typically differed by a factor of two in the rest."}, "notes": ["The values leave out spin–orbit coupling.", "The remaining notes are on the crystal's structure and ground state.", "r²SCAN can give a metal moments that are too large, or that the real one lacks, and can choose the wrong order."], "caution": "The crystal's structure or ground state is in some doubt; see the notes after the results.", "structure": {"cell": {"a": 2.827, "c": 7.396}, "sites": [["Nb", "1a", 0, 0, 0], ["V", "1b", 0, 0, 0.5], ["Ir", "2h", 0.5, 0.5, 0.2736]], "relaxed_in": "r²SCAN", "starting_structure": "a calculated one from the Alexandria database"}, "values": {"log_moment_slope_with_log_volume": 2.31, "hydrostatic_bulk_modulus_GPa": 279}, "ground_state": {"method": "r²SCAN", "program": "dft", "energy_above_hull_meV_per_atom": 8, "magnetic_order": "antiferromagnetic"}, "notes_on_the_results": {"notes": ["With 2% less and more volume (steps of 0.02 in ln V), and the shape and atoms relaxed, in the same magnetic order, the pressure changes by +5.84 and −5.33 GPa, which is a bulk modulus of 279 GPa. Each 1% of volume changes a by 0.35% and c by 0.29%.", "The integral of the spin density's size, which is 0.27 μB per atom, changes by −4.50% when squeezed and by +4.75% when stretched, so d ln m/d ln V is 2.31.", "The remaining notes are on the crystal's structure and ground state.", "In its magnetic order, a distortion shifts atoms by up to 0.04 Å, which is averaged out in the structure that is given."]}, "run_times": {"this_property": ["r²SCAN relaxation in a fixed cell, 8 runs (16 atoms, 390 k-points, spin-polarised): from 51 s (2 steps) to 2.1 min (4 steps) on 16 vCPUs (AMD EPYC), summing to 11 min."]}}